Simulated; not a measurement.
{"title": "Infrared bands before and after a step. First ligand exchange, on amorphous Al₂O₃ with 7.2 OH per nm²: HfCl₄ binds at O–H and loses Cl as HCl", "sort": "first ligand exchange", "process": "Steps of this sort occur in a precursor's half-cycle of atomic layer deposition. These molecules and this surface are one of many combinations that were calculated for comparison, and need not be a working process.", "notation": "A star marks what is bound to the surface.", "surface": "amorphous Al₂O₃ with 7.2 OH per nm²", "molecules": ["HfCl₄, hafnium tetrachloride", "HCl, hydrogen chloride"], "series": [{"series": "on several surfaces: HfCl₄ binds at X–H and loses Cl as HCl", "what_changes": "the surface", "here": "amorphous Al₂O₃ with 7.2 OH per nm²"}, {"series": "on amorphous Al₂O₃ with 7.2 OH per nm²: MCl₄ binds at O–H and loses Cl as HCl", "what_changes": "the central atom M", "here": "Hf"}, {"series": "on amorphous Al₂O₃ with 7.2 OH per nm²: HfL₄ binds at O–H and loses L as HL", "what_changes": "the ligand L", "here": "Cl"}], "method": {"structures": "The slab was cut from a glass that the learned potential PET-MAD-S 1.6 quenched from the melt, and that r²SCAN+rVV10 relaxed to zero stress. Its lower part is held, and carries three split water molecules. That potential placed the water, and annealed the slab, and r²SCAN+rVV10 then chose among several forms. This is one patch of 1.1 nm² of one glass, whose sites differ from each other and from other patches'. A learned potential (or in a few steps a rule) proposed the step's product, and r²SCAN+rVV10 in our DFT code relaxed it and the surface before the step. Lower forms may exist. The periodic cell is 10.36 by 10.70 Å at 90°, with about 10 Å of vacuum along z. For this record each method relaxed all but the 52 held atoms again, in that same cell, by our quasi-Newton optimiser on VASP's forces, to 0.015 eV/Å unless a doubt says otherwise.", "dft": "Plane-wave PAW DFT in VASP 6.6.1, with a cutoff of 520 eV, the Γ point alone, Gaussian smearing of 0.01 eV, a dipole correction, and no spin unless a note says so. A value is r²SCAN+rVV10's unless it names another method.", "vibrations": "Each method's force constants are from central differences of its forces, at ±0.03 Å, or ±0.015 Å for an H on C, N, O, F or another H. Only the atoms whose positions are listed move: the added and the reacting groups, some other groups whose bond to H the step stretches, shortens or turns, and some of the atoms that hold them. The others are held in place, and atoms that a translation of the slab relates share their constants.", "bands": "A band gathers nearby modes with one assignment, and gives their summed intensity and their mean wavenumber, weighted by the intensities of r²SCAN+rVV10's modes. Another method's modes, and those with every moving H replaced by D, are matched by overlap, and left out where that is poor. Modes under 300 cm⁻¹ aren't given, nor the slab's own, nor most that are dark because like groups move out of phase. A band's coupling is the kinetic energy that the held neighbours would have as free masses, as a share of its own. It's stated from 4%, where the band is less sure, and the band is left out from 8%, or from 30% for a ligand's own motion. Some that are given still lie among the slab's own phonons, and would mix with them.", "assignments": "Our code makes the assignments, by each bond's share of the potential energy and the bends' kinetic energies. Shares are rough for bends, and for bonds in a ring or a bridge, so a name with a share under half is unsure too. “On” lists a group's bonded neighbours, and a dash says nothing of a bond's order. Symmetric and antisymmetric compare a bridge's bonds to like atoms, and otherwise the like bonds of the atom that is named first. A skeletal bend changes the directions of the named atom's bonds to heavy atoms. Its share is scaled down above 1100 cm⁻¹, where such motion is mostly recoil. A group is called hydrogen-bonded if its H points towards a C, N, O or F within 2.2 Å, and weakly so within 2.6 Å. Those limits are 2.3 and 2.9 Å for a heavier chalcogen or halogen, and 1.8 and 2.05 Å for a hydride. A force constant is the Cartesian one between the bond's two atoms, along the bond, and not a valence one.", "intensities": "An intensity is the usual double-harmonic one, per mole of cells, for only the named directions of the field. The normal one is from the slope of the whole cell's dipole, so it includes the slab's screening, and is that for a field in the vacuum. That slope is found from the forces in fields of ±0.1 V/Å in PBEsol, and otherwise from the displacements. The in-plane one sums both directions, from PBEsol's Born charges by perturbation theory, with no dipole correction. These are rough on so few k-points, and what their sum misses zero by is taken off the slab's own heavy atoms. ", "anharmonicity": "“With anharmonicity” is an estimate for stretches of H, which takes each bond as a Morse oscillator whose exponent is from DFT's forces at ±0.06 Å, with one exponent for all of a carbon's H. It's rough for hydrogen-bonded groups."}, "known_errors": ["Against 27 measured bands of groups on oxides and nitrides, mostly as powders or films, r²SCAN+rVV10's wavenumbers (with anharmonicity for stretches of H, and otherwise harmonic) are a median 1.5% off, or 27 cm⁻¹, with 11 too high. 25 are within 6%, and the worst is 9% off. Of 24 differences of 20 cm⁻¹ or more between like bands, 19 have the right sign, and their median error is 60%. 2 more measured bands couldn't be matched with a calculated one. 1 hadn't finished, and couldn't turn the verdict. That missed our marks, which were a median of 2.5%, nine in ten within 6%, four signs in five, and differences to 50%.", "Intensities weren't checked on surfaces. In 21 measured bands of 8 small gases, r²SCAN+rVV10's are a median 18% off, and lie between 0.7 and 1.6 times the measured ones, which are themselves unsure by 10 to 20%.", "The former's intensities of over 10 km/mol changed by a median of under 1% (at most 87%).", "The former's intensities of over 10 km/mol changed by a median 3% (at most 25%).", "Wavenumbers are unscaled, and are for this one structure at rest, with its periodic images moving in phase. Overtones, Fermi resonances, line widths, temperature, other conformers and sites, and coupling to groups that are held are all left out."], "before_the_step": {"moving_atoms": "Al₂H₅O₇", "modes_given": "15 of 42", "strongest_left_out_for_their_coupling": ["antisymmetric Al–O stretch of OH on three Al", "symmetric Al–O stretch of OH on three Al", "antisymmetric Al–O stretch of OH on two Al", "torsion of OH on Al", "Al–O stretch of OH on three Al", "Al–O stretch of OH on two Al"], "agreement": "rev-vdW-DF2's wavenumbers lie a mean 2.6% below r²SCAN+rVV10's, and it agrees on the order of 17 of 17 pairs of bands 20 to 200 cm⁻¹ apart. PBEsol's wavenumbers lie a mean 3.0% below r²SCAN+rVV10's, and it agrees on the order of 16 of 17 pairs of bands 20 to 200 cm⁻¹ apart.", "positions_Å": "O69 2.62 3.74 13.55; O71 -1.44 -3.96 14.69; Al75 -1.19 2.51 14.61; O79 0.30 2.91 13.09; Al84 -2.25 -0.05 14.40; O85 -6.40 -0.72 13.65; O90 -1.71 4.13 14.09; H102 -1.72 -3.11 15.09; O103 -1.80 -1.28 15.53; H104 -1.31 -1.03 16.32; O106 -0.24 2.47 16.04; H107 0.32 3.20 16.28; H108 1.25 3.25 13.41; H111 -6.40 -0.65 14.63"}, "after_the_step": {"moving_atoms": "Al₅HfH₄O₇Cl₃", "modes_given": "15 of 60", "strongest_left_out_for_their_coupling": ["Al–O stretch of O on three Al and Hf", "skeletal bend at Al on five O", "Hf–O stretch of O on three Al and Hf", "bend of OH on Al and Hf", "Al–Cl stretch of Cl on Al and Hf", "antisymmetric Al–O stretch of OH on two Al"], "agreement": "rev-vdW-DF2's wavenumbers lie a mean 2.6% below r²SCAN+rVV10's, and it agrees on the order of 21 of 23 pairs of bands 20 to 200 cm⁻¹ apart. PBEsol's wavenumbers lie a mean 2.0% below r²SCAN+rVV10's, and it agrees on the order of 21 of 23 pairs of bands 20 to 200 cm⁻¹ apart.", "positions_Å": "Al54 9.60 4.30 12.50; O69 12.97 3.69 13.50; O71 9.04 6.64 14.74; Al75 9.19 2.43 14.41; O79 10.49 2.85 13.10; Al84 8.13 -0.11 14.49; O85 3.99 -0.72 13.63; Al88 9.92 6.99 13.18; Al89 7.55 5.68 14.06; O90 8.70 4.18 14.21; H102 8.43 -2.10 15.77; O103 8.56 -1.15 15.77; O106 10.00 3.02 15.92; H107 10.39 2.53 16.65; H108 12.04 3.32 13.58; H111 3.98 -0.69 14.61; Hf112 9.69 5.13 15.94; Cl114 7.10 5.29 16.34; Cl115 12.06 5.60 16.01; Cl116 9.68 5.30 18.29"}, "difference_spectrum": {"about": "r²SCAN+rVV10's harmonic spectrum of the moving groups alone, after the step less before, for a field along the normal, with Gaussian lines 20 cm⁻¹ wide at half height. These are its largest peaks above 990 cm⁻¹ that come from the bands given, each as the km/mol of one line of the same height. A band that only shifts makes a loss beside a gain, though one of the two can be too low or too weak to be listed. Gases aren't included. Nor are any groups that were held, whose intensities can change by as much or more, as an adsorbate screens or turns them.", "peaks": [{"per_cm": 3892, "mostly": "O–H stretch of OH on Al"}, {"per_cm": 3851, "mostly": "O–H stretch of OH on Al"}, {"per_cm": 3828, "mostly": "O–H stretch of OH on Al and Hf"}, {"per_cm": 3563, "mostly": "O–H stretch of hydrogen-bonded OH on two Al"}, {"per_cm": 3485, "mostly": "O–H stretch of hydrogen-bonded OH on two Al"}, {"per_cm": 3431, "mostly": "O–H stretch of hydrogen-bonded OH on two Al"}, {"per_cm": 2180, "mostly": "O–H stretch of hydrogen-bonded OH on three Al"}, {"per_cm": 1308, "mostly": "bend of OH on two Al"}, {"per_cm": 1132, "mostly": "bend of OH on three Al"}, {"per_cm": 1115, "mostly": "bend of OH on two Al"}, {"per_cm": 1096, "mostly": "bend of OH on two Al"}], "held_groups": "By PBEsol's forces in fields of ±0.1 V/Å, and with each bond as a local mode, the held bonds' stretches' summed normal intensity goes from 88 to 54 km/mol for 3 O–H."}, "run_times": ["r²SCAN+rVV10 relaxation in VASP, after a rough warm-up in PBEsol, 2 runs (111 to 114 atoms): 625 to 1,015 s each on 32 vCPUs (AMD EPYC, Intel Xeon).", "r²SCAN+rVV10 force constants and dipole derivatives by finite differences in VASP, after a rough warm-up in PBEsol, 15 runs (111 to 114 atoms): 855 to 4,725 s each on 32 vCPUs (AMD EPYC, Intel Xeon).", "rev-vdW-DF2 relaxation in VASP, after a rough warm-up in PBEsol, 2 runs (111 to 114 atoms): 1,254 to 1,778 s each on 16 vCPUs (AMD EPYC).", "rev-vdW-DF2 force constants and dipole derivatives by finite differences in VASP, after a rough warm-up in PBEsol, 12 runs (111 to 114 atoms): 703 to 7,816 s each on 16 vCPUs (AMD EPYC, Intel Xeon).", "PBEsol relaxation in VASP, after a rough warm-up in PBEsol, 2 runs (111 to 114 atoms): 946 to 1,425 s each on 16 vCPUs (AMD EPYC, Intel Xeon).", "PBEsol force constants and dipole derivatives by finite differences in VASP, after a rough warm-up in PBEsol, 12 runs (111 to 114 atoms): 428 to 2,255 s each on 16 vCPUs (AMD EPYC, Intel Xeon).", "PBEsol Born charges by perturbation theory in VASP, after a rough warm-up in PBEsol, 2 runs (111 to 114 atoms): 1,029 to 2,139 s each on 16 vCPUs (AMD EPYC).", "PBEsol forces in two fields along the normal in VASP, after a rough warm-up in PBEsol, 2 runs (111 to 114 atoms): 221 to 244 s each on 16 vCPUs (AMD EPYC)."]}